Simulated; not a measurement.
{"formula": "EuCo2As2", "space_group": "I4/mmm", "property": "magnetic ground state among collinear orders", "method": {"name": "r²SCAN", "program": "dft", "known_error": "On metals of V to Ni other than oxides and halides in our tests, it told rightly whether a magnet has a net moment or is an antiferromagnet in 82 of 96, made strong magnets' net moments 14% too large on average, and gave moments to 13 of 22 that have no magnetic order. Its competing phases and elements may have used one too. Put on one zero, their energies agreed within 0.13 meV per atom in nine of ten, but about one magnetic run in fifty ended in another state."}, "notes": ["The moments are spins alone, and a site's is that within a sphere whose radius is about 0.4 of its atom's shortest bond.", "The polarisation is averaged over about 0.1 eV.", "Moments that are too large can reverse the polarisation's sign, as they do in iron.", "Eu's filled 4f levels lie too high, and can add states of one spin at the Fermi level, so the polarisation may be far too large.", "r²SCAN puts Eu's filled 4f levels too high, which narrows the gap of a compound of divalent Eu or closes it, and its volume can be 5% too small.", "In our tests r²SCAN made most magnetic metals' net moments too large, a few by over half. A weak moment can be several times too large, and even a large one may not be real."], "caution": "Some of these results are doubtful; see the notes after them.", "values": {"magnetic_order": "ferromagnetic", "kind_of_order_is_decided_in_this_method": true, "net_moment_μB_per_formula_unit": 8.75, "magnetisation_T": 1.21, "site_moments_μB": {"Eu": 6.76, "Co": 0.93}, "spin_polarisation_at_fermi_level_percent": 27, "list_of_orders": [{"order": "parallel spins", "energy_meV_per_magnetic_atom": 0}, {"order": "Co opposed to Eu (spins opposed in none of the Co–Co pairs at 2.84 Å, none at 5.19 Å and all of the Co–Eu pairs at 3.29 Å)", "energy_meV_per_magnetic_atom": 12.7}, {"order": "spins opposed in none of the Co–Co pairs at 2.84 Å, all at 5.19 Å and half of the Co–Eu pairs at 3.29 Å", "energy_meV_per_magnetic_atom": 13.5}, {"order": "spins opposed in all of the Co–Co pairs at 2.84 Å, none at 5.19 Å and half of the Co–Eu pairs at 3.29 Å", "energy_meV_per_magnetic_atom": 104}]}, "measured": ["The measured magnetic order of its Eu atoms is antiferromagnetic, helical, k = (0, 0, 0.79), at low temperature (quoted by Jin et al., arXiv:1811.07343, 2018).", "The measured ordered moment of its Eu atoms is 7.26 μB, at a low temperature, by neutron diffraction (quoted by Sangeetha et al., arXiv:2005.07614, 2020).", "A real order can be non-collinear, or repeat over a longer distance than any of the few arrangements that are calculated.", "An ordered moment that is measured by neutrons includes the orbital part, and in an antiferromagnet is lowered by zero-point fluctuations of the spins, while a calculated one is the spin within a sphere.", "Measured: ordered moment 7.26 μB (ThCr2Si2 type, single crystal, for Eu, 5 K, single-crystal neutron diffraction).", "Measured: saturation moment per atom 1.406 μB (ThCr2Si2-type tetragonal, 2 K, high-field magnetisation).", "Measured: saturation moment per atom 1.408 μB (body-centered tetragonal ThCr2Si2 type, 2 K, high-field magnetization)."], "structure": {"cell": {"a": 4.023, "c": 10.389}, "sites": [["Eu", "2a", 0, 0, 0], ["Co", "4d", 0, 0.5, 0.25], ["As", "4e", 0, 0, 0.3603]], "relaxed_in": "r²SCAN", "starting_structure": "a calculated one from the Materials Project"}, "ground_state": {"method": "r²SCAN", "program": "dft", "energy_above_hull_meV_per_atom": 0}, "notes_on_the_results": {"notes": ["By their coarse meshes of k-points, the list's energies can be several meV off.", "This is the lowest state found from nine collinear starts. The list's distances and energies, per Eu or Co atom, are from rougher runs with fewer k-points, on the structure relaxed from parallel spins. With the two compared states relaxed and with the full k-points, the best other state lies 12.2 meV per Eu or Co atom higher. The list leaves out further states, from +45 up."]}}